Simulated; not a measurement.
{"formula": "Hg2CdZnS4", "space_group": "I-42m", "property": "vacancy", "of": {"defect": "Zn vacancy", "charge": 0}, "method": {"name": "r²SCAN supercell, relaxed in a fixed cell", "program": "dft", "known_error": "In 25 pure metals the vacancy's energy was 0.3 eV from the measured one on average and up to 1.1 eV off, and five vacancies other than O's in compounds with a gap were 0.2 to 1.1 eV too low; no alloy or metallic compound was checked, and of magnetic compounds only two oxides, whose O vacancies were 0.3 and 0.9 eV too high."}, "notes": ["It is in a supercell of 64 atoms that repeats every 11.6 Å.", "In the compound the chemical potential of Zn is at most its element's, and wherever it is lower, the vacancy costs less by as much.", "Only the neutral defect was calculated, though in a crystal with a gap a charged one may cost less.", "The values leave out spin–orbit coupling."], "caution": "Some of these results are doubtful; see the notes after them.", "structure": {"cell": {"a": 5.783, "c": 11.514}, "sites": [["Hg", "4d", 0, 0.5, 0.25], ["Cd", "2a", 0, 0, 0], ["Zn", "2b", 0, 0, 0.5], ["S", "8i", 0.2349, 0.2349, 0.3835]], "relaxed_in": "r²SCAN", "starting_structure": "a calculated one from the Alexandria database"}, "values": {"formation_energy_with_its_atom_put_in_its_element_eV": 3.82, "element_as": "hcp Zn (space group P6_3/mmc)", "change_of_net_moment_muB": 0.0}, "ground_state": {"method": "r²SCAN", "program": "dft", "energy_above_hull_meV_per_atom": 24, "magnetic_order": "none"}, "notes_on_the_results": {"notes": ["With no atom moved, it would take 4.48 eV in a run without spin, and perhaps far less with spin.", "Relaxing moves the nearest atoms: 4 S by 0.08 to 0.52 Å inwards. The only distance that shortens by 0.4 Å or more, to under 3.6 Å, is S–S, from 3.82 to 2.10 Å. Further out, 2 Hg move by 0.6 Å.", "The crystal's gap in r²SCAN is 0.76 eV, and the vacancy leaves no level deep in it, and no free electrons or holes.", "A learned potential (PET-OMat) gave DFT its first guess. It also pushed the atoms around this vacancy to look for other minima, and the lowest that it reached in that way led DFT to the form that counts. Such a search can miss a still lower one. Two further starting structures for DFT had a new bond between two of the vacancy's anions. Those gave no clearly lower form. Also relaxed: the same site from a starting structure with bonded anions, 0.24 eV higher (its largest move is S's 0.89 Å and its shortest new contact is S–S at 2.09 Å); the same site from its first guess, 0.28 eV higher (its largest move is Hg's 0.14 Å).", "The remaining notes are on the crystal's structure and ground state.", "Without spin–orbit coupling, a narrow gap in r²SCAN of a compound of Sb, Te, Hg or Tl can be too wide as well as too narrow."]}, "run_times": {"this_property": ["The learned potential PET-OMat, relaxations of a supercell with a vacancy (63 atoms, 1 defect position): 21 s on 16 vCPUs (Intel Xeon).", "r²SCAN relaxation in a fixed cell, 5 runs (9 k-points): from 38 s (63 atoms, 5 steps) to 54 s (63 atoms, 6 steps) on 16 vCPUs (AMD EPYC), summing to 3.8 min.", "r²SCAN single point, 10 runs (63 atoms): from 18 s (9 k-points) to 72 s (32 k-points) on 16 vCPUs (AMD EPYC), summing to 7.5 min.", "r²SCAN single point (8 atoms, 72 k-points): 10 s on 4 vCPUs (AMD EPYC).", "Together these used 3.1 vCPU-hours.", "Its runs, timed or not, include those on the perfect crystal, but not any shared ones behind its element's energy."]}}